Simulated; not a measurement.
{"formula": "InSbSe3", "space_group": "Cmc2_1", "property": "Seebeck coefficient against doping and temperature", "of": {"carriers": "holes"}, "method": {"name": "Boltzmann equation at a constant relaxation time, on HSE06's bands with spin–orbit coupling, as our own script fitted them to its levels and r²SCAN's", "program": "The DFT code and BoltzTraP2 26.3.1", "known_error": "In our tests on 16 doped crystals with gaps under 1 eV in r²SCAN, it missed 66 measured coefficients by 20 μV/K in the median, and nine in ten by under 70. Our checks add no k-points between the lines that a note describes, so a value can occasionally be off by several times what they show, above all where many bands cross near an edge, as in a supercell."}, "notes": ["Each mass is that of one parabolic band with as many holes and the same conductivity or Seebeck coefficient. Those are of the holes alone, and count the undoped crystal's own among them.", "The values without an axis are for grains of all orientations side by side.", "While one sign of carrier conducts, the coefficient depends on how the relaxation time changes with energy, and not on its length. The second set of values has scattering in proportion to the density of states, which in doped crystals missed measurements by more, nearly always falling short, and sometimes had the wrong sign.", "Doping only moves the Fermi level in the static crystal's bands, which is crude at 10²¹ per cm³. Phonon drag and polarons are left out, and whether the crystal can be so doped or so heated isn't calculated."], "caution": "Some of these results are doubtful; see the notes after them.", "values": {"net_doping_per_cm3": [1e+18, 1e+19, 1e+20, 1e+21], "seebeck_coefficient_microvolt_per_K": {"300 K": [418, 233, 112, 44], "600 K": [550, 371, 203, 75], "900 K": [110, 418, 260, 97]}, "seebeck_coefficient_with_scattering_by_density_of_states_microvolt_per_K": {"300 K": [342, 154, 30, 27], "600 K": [412, 254, 92, 41], "900 K": [-179, 256, 151, 55]}, "seebeck_coefficient_by_axis_microvolt_per_K": {"a": {"300 K": [430, 245, 127, 47], "600 K": [575, 394, 224, 78], "900 K": [162, 440, 275, 98]}, "b": {"300 K": [409, 222, 92, 14], "600 K": [499, 336, 166, 36], "900 K": [-136, 340, 215, 59]}, "c": {"300 K": [409, 223, 97, 42], "600 K": [529, 347, 179, 74], "900 K": [118, 399, 242, 101]}}, "conductivity_over_relaxation_time_1e18_per_ohm_m_s": {"300 K": [0.066, 0.65, 5.7, 41], "600 K": [0.057, 0.55, 5.1, 39], "900 K": [0.15, 0.49, 4.5, 35]}, "conductivity_over_relaxation_time_by_axis_1e18_per_ohm_m_s": {"a": {"300 K": [0.09, 0.89, 8.8, 84], "600 K": [0.089, 0.87, 8.6, 78], "900 K": [0.25, 0.86, 8.1, 71]}, "b": {"300 K": [0.022, 0.22, 1.7, 6.6], "600 K": [0.016, 0.16, 1.3, 5.9], "900 K": [0.059, 0.12, 0.99, 5.2]}, "c": {"300 K": [0.086, 0.83, 6.5, 32], "600 K": [0.065, 0.62, 5.3, 32], "900 K": [0.15, 0.5, 4.4, 30]}}, "undoped_seebeck_coefficient_microvolt_per_K": {"300 K": -214, "600 K": null, "900 K": -70}, "undoped_seebeck_coefficient_with_scattering_by_density_of_states_microvolt_per_K": {"300 K": -628, "600 K": -354, "900 K": -265}, "undoped_seebeck_coefficient_by_axis_microvolt_per_K": {"a": {"300 K": -226, "600 K": null, "900 K": -22}, "b": {"300 K": -638, "600 K": -334, "900 K": -264}, "c": {"300 K": null, "600 K": null, "900 K": -58}}, "undoped_conductivity_over_relaxation_time_1e18_per_ohm_m_s": {"300 K": 1.3e-05, "600 K": 0.012, "900 K": 0.16}, "undoped_conductivity_over_relaxation_time_by_axis_1e18_per_ohm_m_s": {"a": {"300 K": 1.8e-05, "600 K": 0.017, "900 K": 0.25}, "b": {"300 K": 8.5e-06, "600 K": 0.006, "900 K": 0.07}, "c": {"300 K": 1.3e-05, "600 K": 0.012, "900 K": 0.15}}, "undoped_carriers_of_each_sign_per_cm3": {"300 K": 78000000000000.0, "600 K": 8.2e+16, "900 K": 1.3e+18}, "fermi_level_below_the_valence_band_top_eV": {"300 K": [-0.06, 0.01, 0.12, 0.31], "600 K": [-0.19, -0.06, 0.08, 0.3], "900 K": [-0.3, -0.17, 0.02, 0.28]}, "conductivity_mass_in_electron_masses": {"300 K": [0.43, 0.44, 0.5, 0.69], "600 K": [0.51, 0.51, 0.55, 0.73], "900 K": [0.59, 0.6, 0.63, 0.79]}, "seebeck_mass_in_electron_masses": {"300 K": [0.56, 0.59, 0.89, 1.5], "600 K": [0.87, 0.89, 1.1, 1.3], "900 K": [1.1, 1.1, 1.1, 1.2]}, "highest_power_factor_over_relaxation_time_1e10_W_per_m_K2_s": {"300 K": 10, "600 K": 28, "900 K": 42}, "doping_at_that_power_factor_per_cm3": {"300 K": 5e+20, "600 K": 4e+20, "900 K": 4e+20}, "seebeck_coefficient_at_that_power_factor_microvolt_per_K": {"300 K": 69, "600 K": 122, "900 K": 156}, "with_a_coefficient_of_at_least_100_microvolt_per_K": {"highest_power_factor_over_relaxation_time_1e10_W_per_m_K2_s": {"300 K": 7.9}, "doping_at_that_power_factor_per_cm3": {"300 K": 1e+20}, "seebeck_coefficient_at_that_power_factor_microvolt_per_K": {"300 K": 101}}, "gap_of_these_bands_eV": 0.58}, "structure": {"cell": {"a": 3.953, "b": 19.818, "c": 6.822}, "sites": [["In", "4a", 0, 0.1587, 0], ["Sb", "4a", 0, 0.3515, 0.0042], ["Se", "4a", 0, 0.0749, 0.6716], ["Se", "4a", 0, 0.2541, 0.3499], ["Se", "4a", 0, 0.4169, 0.6603]], "relaxed_in": "r²SCAN+rVV10", "starting_structure": "a calculated one from the Alexandria database"}, "ground_state": {"method": "r²SCAN+rVV10", "program": "dft", "energy_above_hull_meV_per_atom": 22, "magnetic_order": "none"}, "notes_on_the_results": {"notes": ["The bands are r²SCAN's, corrected by a fit to HSE06's own levels at 42 k-points. Near the edges the fit misses a point that is left out of it by about 3 meV, on average.", "The bands have a gap of 0.58 eV, against a gap of 0.39 eV in r²SCAN with spin–orbit coupling.", "Within 0.3 eV of their top, the valence bands have maxima at a point near k = (0.2, 0.99, 0) (2 valleys, in one spin–orbit branch) and at a point near k = (0.19, 1, 0) (2 valleys, in one spin–orbit branch, 0.08 eV lower). Here k is in the reciprocal axes of the conventional cell. Valleys with a barrier of under 15 meV between them count as one. Where the coupling parts the spins, a valley that is named for a point may lie beside it. Where two bands cross, the interpolation can make the crossing look like a valley.", "The sums count the calculated bands' states within 1.2 eV of the band edges, with BoltzTraP2's limit on the Fermi function's argument (fd._FD_XMAX) set to 60. For the second set, our script finds the mean squared velocity at each energy in bins of 0.005 meV, on up to eight randomly shifted k-meshes.", "BoltzTraP2 interpolated the bands from 1,426 k-points that symmetry leaves distinct, and misses further points near the edges by about 1 meV. The crystal's lattice planes lie up to 9.9 Å apart, so each k-point near a band edge was put on a line of 16 across the zone, at right angles to those planes. As a check, the sums were repeated with lines of half as many, and with a Fourier series that is smoother from one line to the next, each time with other random shifts. That changes the given tables of Seebeck coefficients and conductivities by 5% or less, with a coefficient's size taken as at least 86 μV/K and at most 500. Any that it changes by over 5%, or doesn't give, is null, as is an axis's coefficient wherever its conductivity is. So is any mass or power factor that rests on one, or itself changes by over 10%, or whose best doping isn't settled.", "The undoped crystal's own electrons and holes change the coefficient by 10 μV/K or more up to 10¹⁸ per cm³ at 600 K and up to 10¹⁹ at 900 K, and the second set's often at heavier doping and lower temperature too. Those values hang on the gap, and on giving electrons and holes the same relaxation time.", "The undoped values hang on the gap, and the coefficient above all on the assumption that electrons and holes have the same relaxation time. At 300 and 600 K they hold only for a perfect crystal, since a real one's defects can outnumber so few carriers.", "The highest power factor is sought among the dopings of 10¹⁷ to 10²¹ per cm³ that give the coefficient the carriers' own sign, and leave the Fermi level within 0.5 eV of the gap. At 300 K its coefficient is under 100 μV/K in size, so the carriers' own conduction of heat would leave a poor thermoelectric.", "The remaining notes are on the crystal's structure and ground state.", "The crystal lies 22 meV per atom above another structure of this formula, one from the Materials Project in space group Pnma.", "In r²SCAN+rVV10, a gap as narrow as this crystal's is often half the real one, or less."]}, "run_times": {"this_property": ["r²SCAN single point, 2 runs (10 atoms): 13 s (36 k-points) and 55 s (144 k-points) on 4 vCPUs (Intel Xeon).", "r²SCAN single point with band energies (10 atoms, 135 k-points, bands at 97 k-points): 15 s on 16 vCPUs (AMD EPYC).", "r²SCAN single point with band energies, 2 runs (10 atoms, 135 k-points): 17 s (bands at 7 k-points) and 68 s (bands at 31 k-points) on 4 vCPUs.", "r²SCAN+SOC single point with band energies, 10 runs (10 atoms, 120 k-points): from 21 s (bands at 12 k-points) to 63 s (bands at 86 k-points) on 16 vCPUs (AMD EPYC), summing to 6.7 min.", "Gaussian-process model of a hybrid's correction to the bands, 3 runs: 2 to 3 s each on 4 vCPUs (AMD EPYC), summing to 7 s.", "HSE06+SOC single point with band energies, 5 runs (10 atoms, 36 k-points, bands at 6 k-points, light settings): 2.1 to 2.5 min each on 32 vCPUs (AMD EPYC), summing to 11 min.", "r²SCAN+SOC single point with band energies, 10 runs (10 atoms, 120 k-points): from 90 s (bands at 98 k-points) to 3.2 min (bands at 99 k-points) on 16 vCPUs (Intel Xeon), summing to 21 min.", "BoltzTraP2, band interpolation and Boltzmann transport, 3 runs (10 atoms, 10 bands): from 23 s to 36 s (both of those: 1,426 irreducible k-points) on 4 vCPUs (AMD EPYC), summing to 85 s.", "BoltzTraP2, band interpolation and search for valleys (10 atoms, 10 bands, 443 irreducible k-points): 9 s on 4 vCPUs (AMD EPYC).", "Together these used 14 vCPU-hours."]}}